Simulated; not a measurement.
{"formula": "SrMnRhGe2", "space_group": "I-4m2", "property": "surface energy and work function", "of": {"face": "(1 0 1)", "terminations": ["Mn, with Ge at 0.49 Å, Ge at 1.45 Å, Rh at 1.94 Å, Sr at 2.94 Å, Mn at 3.89 Å, Ge at 4.37 Å, Ge at 5.38 Å, Rh at 5.86 Å and Sr at 6.82 Å beneath it as cut", "Sr, with Rh at 0.96 Å and Ge at 1.44 Å beneath it as cut"]}, "method": {"name": "r²SCAN on a slab", "program": "dft", "known_error": "In our r²SCAN tests on four faces of Fe and Ni, work functions were 0.25 to 1.0 eV too low, and Fe's mean surface energy matched measurement; other magnets' are untested."}, "notes": ["The slab was started in the crystal's magnetic order, and no other was tried at the face.", "The surface stress is rough: in our test on one face of a metal, it went from 0.8 to 1.9 N/m with the mesh and the thickness.", "The moments are sizes, for each element's outermost atoms, however deep those lie. Each is within a sphere whose radius is about 0.4 of its atom's shortest bond, so a change in that bond at the face changes the value by that alone.", "The cut breaks 16.2 Sr–Ge (3.26 to 3.27 Å), 12.2 Sr–Mn (3.46 to 3.47 Å), 8.1 Mn–Rh (2.95 Å), 4.1 Mn–Ge (2.49 Å), 4.1 Rh–Ge (2.50 Å) and 4.1 Sr–Rh (3.48 Å) bonds per nm², for the two new faces together.", "The slab's two sides differ, so its energy and stress are their means, and any pair of numbers is in the order of the terminations.", "The slab is bare and stoichiometric. A learned potential (PET-OMat) chose its cut and starting positions, from which r²SCAN relaxed it, with its middle held. A reconstruction may have been missed, and no other thickness was tried.", "The remaining notes are on the crystal's structure and ground state.", "r²SCAN can give a metal moments that are too large, or that the real one lacks, and can choose the wrong order."], "caution": "The crystal's structure or ground state is in some doubt; see the notes after the results.", "values": {"mean_surface_energy_J_per_m2": 1.17, "work_function_eV": [4.31, 2.14], "mean_tensile_surface_stress_averaged_over_directions_N_per_m": 0.5, "outer_atoms_move_out_from_slab_middle_A": [{"Mn": -0.3}, {"Sr": -0.1}], "moment_within_spheres_of_topmost_atoms_μB": [{"Mn": 3.86}, {"Mn": 3.62}], "their_moment_within_spheres_in_the_crystal_μB": [{"Mn": 3.5}, {"Mn": 3.49}]}, "structure": {"cell": {"a": 4.173, "c": 11.057}, "sites": [["Sr", "2a", 0, 0, 0], ["Mn", "2c", 0, 0.5, 0.25], ["Rh", "2d", 0, 0.5, 0.75], ["Ge", "4e", 0, 0, 0.374]], "relaxed_in": "r²SCAN", "starting_structure": "a calculated one from the Alexandria database", "slab": {"atoms": 20, "thickness_A": 15.6, "surface_cell": {"a": 4.17, "b": 6.27, "gamma": 109.4}}}, "ground_state": {"method": "r²SCAN", "program": "dft", "energy_above_hull_meV_per_atom": 53, "magnetic_order": "antiferromagnetic"}, "notes_on_the_results": {"notes": ["Another cut of this face gives 1.2 J/m², as the mean of its two sides.", "The remaining notes are on the crystal's structure and ground state.", "In its magnetic order, a distortion shifts atoms by up to 0.03 Å, which is averaged out in the structure that is given."]}, "run_times": {"this_property": ["The learned potential PET-OMat, first guess at the structure, which DFT may not use (20 atoms): 8 s on 4 vCPUs (Intel Xeon).", "The learned potential PET-OMat, screening and relaxations of candidate slabs, 4 runs: from 41 s (at most 100 atoms, 1 face) to 1.8 min (at most 96 atoms, 8 faces) on 16 vCPUs, summing to 4.7 min.", "r²SCAN relaxation in a fixed cell, 6 runs (spin-polarised, cell with vacuum, 5 steps): from 59 s (20 atoms, 81 k-points) to 2.7 min (40 atoms, 27 k-points) on 16 vCPUs, summing to 9.3 min.", "r²SCAN single point, 9 runs (spin-polarised): from 66 s (20 atoms, 169 k-points, cell with vacuum) to 4.7 min (40 atoms, 52 k-points, cell with vacuum) on 16 vCPUs, summing to 25 min.", "Together these used 10 vCPU-hours.", "These runs were for 6 cuts of its faces together."]}}